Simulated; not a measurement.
{"formula": "Ag3Au13", "space_group": "Amm2", "property": "plasma frequency and Fermi velocity", "method": {"name": "r²SCAN", "program": "The DFT code and BoltzTraP2 26.3.1", "known_error": "In our tests on 28 metals, its plasma frequencies missed the measured ones by 13% in the median and were mostly too high, most of all in the magnets Fe and FeSn, at 1.7 and 2.6 times the measured."}, "notes": ["BoltzTraP2 interpolated the bands from 16912 irreducible k-points. The sums over the Fermi surface are at 300 K, without spin–orbit coupling. The plasma frequency is Drude's, unscreened. All electrons are taken to have one mean free path λ, which isn't calculated. Correlations that make electrons heavier are left out."], "structure": {"cell": {"a": 8.25, "b": 8.226, "c": 8.234}, "sites": [["Ag", "2a", 0, 0, 0], ["Ag", "4c", 0.2498, 0, 0.2492], ["Au", "2a", 0, 0, 0.4977], ["Au", "2b", 0.5, 0, 0.0009], ["Au", "2b", 0.5, 0, 0.4982], ["Au", "4c", 0.2495, 0, 0.7505], ["Au", "4d", 0, 0.2491, 0.2492], ["Au", "4e", 0.5, 0.2491, 0.2496], ["Au", "8f", 0.2493, 0.2496, 0.9997]], "relaxed_in": "r²SCAN", "starting_structure": "a calculated one from the Alexandria database"}, "values": {"plasma_frequency_eV": 7.89, "rms_fermi_velocity_1e5_m_per_s": 12.5, "resistivity_times_mean_free_path_1e-16_ohm_m2": 10.2, "lowest_plasma_frequency_eV": 7.7, "highest_plasma_frequency_eV": 8.04, "resistivity_times_mean_free_path_along_best_axis_1e-16_ohm_m2": 9.83, "resistivity_times_mean_free_path_along_worst_axis_1e-16_ohm_m2": 10.5}, "ground_state": {"method": "r²SCAN", "program": "dft", "energy_above_hull_meV_per_atom": 4, "magnetic_order": "none"}, "notes_on_the_results": {"notes": ["The plasma frequency is 8.04 eV along c, 7.94 along b and 7.70 along a, with a root mean square of 7.89. On their own k-mesh, these sums have 0.26 states per eV and atom at the Fermi level.", "The resistivity times λ is 9.83 × 10⁻¹⁶ Ω m² along c, 10.2 along b and 10.5 along a, with a harmonic mean of 10.2."]}, "run_times": {"this_property": ["r²SCAN single point with band energies, 57 runs (16 atoms, 150 k-points): from 33 s (bands at 55 k-points) to 4.2 min (bands at 546 k-points) on 16 vCPUs, summing to 2.1 h.", "BoltzTraP2, band interpolation and Boltzmann transport, 5 runs (16 atoms, 8 bands): from 12 s (55 irreducible k-points) to 42 s (2,184 irreducible k-points) on 4 vCPUs (AMD EPYC), summing to 97 s.", "BoltzTraP2, band interpolation and Boltzmann transport, 2 runs (16 atoms, 8 bands): 84 s (5,842 irreducible k-points) and 17 min (16,912 irreducible k-points) on 32 vCPUs (AMD EPYC).", "Together these used 44 vCPU-hours."]}}